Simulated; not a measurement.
{"formula": "Ca2Fe2Si2N", "space_group": "C2/m", "property": "relaxed structure and formation energy", "method": {"name": "r²SCAN", "program": "dft", "known_error": "On magnetic metals in our tests, it missed measured formation enthalpies by 0.08 eV per atom and volumes by 2% on average. Its competing phases and elements may have used any of our builds. Put on one zero, their energies agreed within 0.13 meV per atom in nine of ten, but about one magnetic run in fifty ended in another state."}, "notes": ["A learned potential took the relaxation's first steps, and DFT finished it. No distortion of lower symmetry was looked for, except any that an order of spins or orbitals brings, so the crystal may be unstable against one.", "The hull is built from a list of measured and predicted phases of these elements, in the same method. Most of those were relaxed by a learned potential and then loosely by DFT, which in a few left the potential's cell as it was.", "In our tests the cohesive energies of 22 transition metals missed by 0.4 eV per atom on average, and a compound carries its elements' errors in proportion.", "The states at the Fermi level are averaged over about 0.1 eV.", "Our list of phases has no other structure of this formula, so none was compared.", "r²SCAN can give a metal moments that are too large, or that the real one lacks, and can choose the wrong order."], "caution": "Some of these results are doubtful; see the notes after them.", "structure": {"cell": {"a": 10.853, "b": 3.913, "c": 6.983, "beta": 130.63}, "sites": [["Ca", "4i", 0.4363, 0, 0.7131], ["Fe", "4i", 0.1974, 0, 0.0879], ["Si", "4i", 0.1496, 0, 0.7042], ["N", "2a", 0, 0, 0]], "relaxed_in": "r²SCAN", "before_relaxation": {"source": "a calculated one, made by putting other elements into a structure from the Materials Project or the Crystallography Open Database and relaxing it with the learned potential PET-OMat", "space_group": "C2/m", "cell": {"a": 10.63, "b": 3.91, "c": 6.911, "beta": 130.08}, "sites": [["Ca", "4i", 0.4359, 0, 0.7056], ["Fe", "4i", 0.1947, 0, 0.0856], ["Si", "4i", 0.159, 0, 0.7189], ["N", "2a", 0, 0, 0]]}}, "values": {"formation_energy_eV_per_atom": -0.579, "energy_above_hull_meV_per_atom": 106, "cohesive_energy_eV_per_atom": 4.53, "band_gap_eV": 0.0, "states_at_fermi_level_per_eV_per_atom": 0.36, "unenhanced_sommerfeld_coefficient_mJ_per_K2_per_mol_of_atoms": 0.85, "density_g_per_cm3": 3.87, "volume_Å3_per_atom": 16.08, "magnetic_order": "antiferromagnetic", "kind_of_order_is_decided_in_this_method": true, "net_moment_μB_per_formula_unit": 0.0, "dimensions_of_bonding": 3, "is_polar": false, "nearest_neighbours_Å": {"Fe–N": 1.8, "Fe–Si": 2.36, "Ca–N": 2.55}, "neighbours": {"Ca": "2 N at 2.55 Å (100° apart), 6 Fe at 3.01 to 3.32 Å, 5 Si (2 at 3.06, 1 at 3.07 and 2 at 3.11 Å) and 1 Ca at 3.28 Å [1 more Si at 3.60 Å]", "Fe": "1 N at 1.80 Å, 3 Si (2 at 2.36 and 1 at 2.37 Å), 2 Fe at 2.91 Å and 6 Ca at 3.01 to 3.32 Å", "Si": "3 Fe (2 at 2.36 and 1 at 2.37 Å), 1 Si at 2.57 Å and 5 Ca (2 at 3.06, 1 at 3.07 and 2 at 3.11 Å) [1 more Ca at 3.60 Å]", "N": "2 Fe at 1.80 Å (180° apart) and 4 Ca at 2.55 Å [NFe₂Ca₄ octahedron, angles 80 to 100°]"}, "lowest_mixture_of_other_formulas": [{"formula": "CaSi", "space_group": "Cmcm", "share_of_atoms": 0.37, "formation_energy_eV_per_atom": -0.609, "structure_is_from": "the Materials Project"}, {"formula": "Fe13Si2", "space_group": "C2/m", "share_of_atoms": 0.33, "formation_energy_eV_per_atom": -0.133, "structure_is_by_analogy": true}, {"formula": "Ca5Si2N6", "space_group": "C2/c", "share_of_atoms": 0.191, "formation_energy_eV_per_atom": -1.348, "structure_is_from": "the Materials Project"}, {"formula": "CaSiN2", "space_group": "P2_12_12_1", "share_of_atoms": 0.11, "formation_energy_eV_per_atom": -1.449, "structure_is_from": "our own calculations"}], "energy_above_that_mixture_meV_per_atom": 106}, "notes_on_the_results": {"notes": ["The formation energy is relative to fcc Ca, ferromagnetic bcc Fe, diamond Si and N₂ molecules.", "The CaSiN₂ in the mixture lies 14 meV per atom below a measured form, which is in space group Pbca (COD 4311197).", "In its magnetic order, a distortion strains the crystal by up to 0.3% and shifts atoms by up to 0.01 Å, which is averaged out in the structure that is given."]}, "run_times": {"relaxation_and_ground_state": ["r²SCAN single point, 3 runs (7 atoms): from 9 s (400 k-points, light settings) to 18 s (96 k-points, spin-polarised) on 4 vCPUs (AMD EPYC), summing to 40 s.", "r²SCAN single point, 44 runs (spin-polarised): from 7 s (7 atoms, 400 k-points, light settings) to 40 s (14 atoms, 480 k-points) on 16 vCPUs, summing to 10 min.", "r²SCAN relaxation, 7 runs (spin-polarised): from 13 s (7 atoms, 360 k-points, 2 steps) to 45 s (14 atoms, 196 k-points, 7 steps) on 16 vCPUs (AMD EPYC), summing to 3.2 min.", "r²SCAN single point with band energies (14 atoms, 480 k-points, bands at 524 k-points, spin-polarised): 65 s on 16 vCPUs (AMD EPYC).", "Together these used 3.9 vCPU-hours."]}}